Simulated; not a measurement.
{"material": "amorphous As₄₀Ge₂₅Se₃₅", "nominal_atomic_percent": {"As": 40.0, "Ge": 25.0, "Se": 35.0}, "how_its_cells_were_made": "A learned potential (a NEP) cooled 6 melts of about 100 atoms (starting temperature 1200 K) at 0.7 K/ps, under 0.3 GPa, and another, PET-MAD, annealed them. VASP, in r²SCAN+rVV10 without spin, then relaxed each glass's atoms and volume at 0 K. The melts were cooled under a load, which was chosen to bring six trial glasses near their measured densities. So fast a quench leaves more disorder than a real glass has, and the composition may really crystallise or unmix.", "cell": "Number 5 of 6. One cell's values scatter about the glass's.", "atoms_in_the_cell": {"As": 40, "Ge": 25, "Se": 35}, "structure": {"method": "A learned potential's quench, last relaxed in r²SCAN+rVV10 by our DFT code.", "cubic_cell_side_angstrom": 13.993, "positions_angstrom": {"As": [[11.1, 12.5, 0.85], [8.25, 9.27, 10.51], [8.61, 1.83, 7.61], [1.53, 6.53, 12.27], [10.47, 9.08, 12.83], [3.89, 13.17, 4.77], [7.57, 1.16, 4.07], [10.64, 3.17, 7.49], [6.55, 9.45, 8.69], [5.95, 1.26, 5.97], [1.76, 0.34, 5.59], [3.95, 6.63, 1.37], [11.32, 2.36, 0.72], [11.34, 11.13, 11.65], [12.08, 1.44, 8.62], [8.08, 6.68, 6.96], [7.82, 7.15, 0.96], [6.45, 6.95, 8.85], [11.61, 9.32, 1.04], [10.3, 4.31, 9.64], [0.31, 5.04, 0.89], [9.06, 12.16, 11.64], [10.38, 1.63, 12.54], [9.56, 0.83, 5.48], [7.15, 7.26, 3.4], [8.1, 6.8, 10.72], [7.04, 3.45, 6.58], [13.04, 5.79, 2.91], [13.37, 2.99, 11.47], [8.18, 10.16, 12.82], [4.92, 6.23, 3.62], [11.13, 13.79, 2.95], [2.48, 11.49, 3.68], [2.36, 12.98, 13.74], [11.05, 11.59, 4.11], [9.84, 10.74, 2.06], [9.62, 5.43, 1.32], [0.95, 6.47, 4.41], [7.96, 3.62, 4.29], [3.09, 12.37, 11.4]], "Ge": [[10.66, 12.06, 7.92], [2.44, 10.47, 7.32], [11.34, 6.1, 5.98], [5.85, 13.9, 12.91], [12.92, 4.67, 9.69], [5.75, 3.97, 3.32], [12.45, 4.14, 13.5], [9.31, 12.38, 5.78], [2.31, 13.92, 8.0], [4.4, 2.26, 4.38], [5.69, 9.22, 3.02], [9.71, 6.56, 8.88], [3.75, 6.47, 11.17], [13.21, 12.23, 7.57], [10.38, 10.22, 9.57], [9.4, 13.63, 13.53], [5.92, 5.64, 0.35], [3.49, 9.36, 4.16], [1.34, 6.69, 8.14], [2.37, 3.41, 9.46], [6.95, 11.31, 5.83], [2.49, 9.95, 11.07], [8.01, 2.88, 12.37], [13.56, 1.28, 0.94], [11.05, 7.25, 2.29]], "Se": [[10.37, 13.89, 9.47], [13.55, 0.1, 2.99], [5.22, 11.66, 12.39], [10.7, 5.72, 13.13], [1.73, 3.47, 11.76], [3.87, 5.24, 9.08], [2.34, 2.7, 5.42], [0.9, 11.29, 5.68], [10.5, 7.95, 4.47], [7.89, 3.89, 10.04], [4.68, 8.89, 0.86], [3.96, 12.11, 8.08], [0.27, 13.97, 13.03], [0.53, 13.28, 9.47], [11.43, 8.21, 8.76], [0.55, 3.92, 8.0], [13.6, 7.41, 6.21], [3.75, 1.54, 9.01], [4.0, 0.54, 2.78], [13.94, 6.78, 10.42], [3.76, 0.96, 13.38], [12.05, 4.29, 4.41], [6.87, 1.02, 11.13], [5.42, 5.07, 12.08], [1.34, 8.9, 12.85], [1.28, 2.96, 1.41], [7.34, 13.81, 0.76], [1.55, 8.34, 3.06], [3.67, 8.63, 6.45], [6.76, 11.31, 3.38], [12.73, 0.44, 6.55], [6.11, 3.39, 1.06], [8.22, 9.18, 6.88], [4.56, 8.7, 10.94], [1.12, 9.55, 9.08]]}}, "density": {"method": "The volume that VASP's r²SCAN+rVV10 gave after the learned potential's quench.", "known_error": "It was about 4% under the measured density in 32 chalcogenide glasses and films.", "g_per_cm3": 4.59}, "thermal_conductivity": {"method": "Calculated by the harmonic theory of Allen and Feldman, in r²SCAN+rVV10 without spin, by our plane-wave PAW DFT code. That relaxed the cell's atoms again at its volume, to 0.003 eV/Å, and found its force constants by perturbation theory, at 300 eV and Γ. They were interpolated to 4×4×4 wavevectors, with the long-ranged forces of the Born charges. A mode's diffusivity sums its couplings to the others by the heat flux, and we gave that sum's delta function a Gaussian's standard deviation of 0.44 meV, which is four spacings of the lower half of the modes. The modes have Bose–Einstein statistics, and the structure is frozen at every temperature. Anharmonicity, the long free paths of sound waves, any electrons' heat and a film's interfaces are left out.", "known_error": "It usually reads low, and it failed its check on changes. For about 35 chalcogenide glasses and films at room temperature, it gave a median of about 0.75 of the measured value, and 0.6 to 1.15 for eight in ten. Most bulk selenides read about 0.7, as did Ge₂Sb₂Te₅, the best-measured film, while one laboratory's films and two Te-rich glasses mostly read high. It followed the changes among bulk Ge–Ga–Se glasses, but among like tellurides it did worse than assuming none. Other temperatures are unchecked, and many such glasses soften or crystallise below 600 K.", "at_300_k_w_per_m_k": 0.176, "along_x_y_and_z_at_300_k_w_per_m_k": [0.17, 0.2, 0.159], "by_temperature_w_per_m_k": {"100 K": 0.157, "150 K": 0.168, "200 K": 0.173, "250 K": 0.175, "300 K": 0.176, "400 K": 0.178, "500 K": 0.178, "600 K": 0.179}}, "dielectric_response": {"method": "Perturbation theory in r²SCAN+rVV10 by our DFT code, on one shifted k-point, with the ions' part from the harmonic modes at Γ. One soft mode can dominate that part in a cell.", "known_error": "These weren't checked against measurements, and defect levels in a quenched cell's gap can inflate them. In 99 chalcogenide cells the electronic constant was a median 6% above that of a method in VASP, and the static one 9%. In this cell, the program warned that the k-points may be too few for this response.", "electronic_dielectric_constant": 11.1, "static_dielectric_constant": 16.1, "mean_born_charges_e": {"As": 0.16, "Ge": 1.96, "Se": -1.58}}, "run_times": ["r²SCAN+rVV10 relaxation, perturbation theory with a field and Allen–Feldman sums in our DFT code (100 atoms): 992 s on 16 vCPUs (AMD EPYC)."]}